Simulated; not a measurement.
{"formula": "CaRh2In5", "space_group": "Immm", "property": "Bader charges", "method": {"name": "r²SCAN, with Bader's analysis of the density", "program": "our DFT code", "known_error": "In our tests on over 100 crystals, our DFT code's and VASP's mean charges of an element differed by 0.01 e in the median, and by about 0.3 e at most, in perchlorates, where our DFT code's match a calculation with all the electrons."}, "notes": ["A Bader charge is not an oxidation state: in a salt it's usually smaller, and in an alloy it also counts how the atoms share the space.", "Our own script averages the atoms' charges, and gives any maximum of the density on a bond between two like atoms of a non-metal or metalloid to those atoms.", "Electrons between the atoms, as in an electride, count as an atom's unless the density has a maximum there."], "values": {"mean_charges_e": {"Ca": 1.43, "Rh": -1.07, "In": 0.14}, "mean_basin_volumes_Å3": {"Ca": 16.4, "Rh": 24.0, "In": 23.1}}, "structure": {"cell": {"a": 4.099, "b": 7.936, "c": 11.068}, "sites": [["Ca", "2a", 0, 0, 0], ["Rh", "4j", 0.5, 0, 0.2641], ["In", "2d", 0.5, 0, 0.5], ["In", "8l", 0, 0.2056, 0.3507]], "relaxed_in": "r²SCAN", "starting_structure": "a calculated one from the Alexandria database"}, "ground_state": {"method": "r²SCAN", "program": "our DFT code", "energy_above_hull_meV_per_atom": 78, "magnetic_order": "none"}, "run_times": {"this_property": ["Our DFT code, r²SCAN single point with Bader charges (8 atoms, 540 k-points): 14 s on 4 vCPUs (AMD EPYC)."]}}